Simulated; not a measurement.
{"formula": "TiNiAs", "space_group": "Pnma", "property": "vacancy", "of": {"defect": "Ti vacancy", "charge": 0}, "method": {"name": "r²SCAN supercell, relaxed in a fixed cell", "program": "dft", "known_error": "In 25 pure metals the vacancy's energy was 0.3 eV from the measured one on average and up to 1.1 eV off; no alloy or metallic compound was checked, and of magnetic compounds only two oxides, whose O vacancies were 0.3 and 0.9 eV too high."}, "notes": ["It is in a supercell of 48 atoms that repeats every 9.4 Å.", "In the compound the chemical potential of Ti is at most its element's, and wherever it is lower, the vacancy costs less by as much."], "caution": "The crystal's structure or ground state is in some doubt; see the notes after the results.", "structure": {"cell": {"a": 6.213, "b": 3.702, "c": 7.101}, "sites": [["Ti", "4c", 0.0247, 0.25, 0.1778], ["Ni", "4c", 0.1485, 0.25, 0.565], ["As", "4c", 0.2683, 0.25, 0.8788]], "relaxed_in": "r²SCAN", "starting_structure": "a calculated one from the Materials Project"}, "values": {"formation_energy_with_its_atom_put_in_its_element_eV": 1.55, "the_same_with_no_atom_moved_eV": 1.74, "element_as": "ω-Ti (space group P6/mmm, lower in r²SCAN than its usual form)", "change_of_net_moment_muB": 0.0}, "ground_state": {"method": "r²SCAN", "program": "dft", "energy_above_hull_meV_per_atom": 0, "magnetic_order": "none"}, "notes_on_the_results": {"notes": ["Relaxing moves the nearest atoms: 5 As by 0.08 Å inwards on average; 6 Ni by 0.03 Å outwards on average.", "A learned potential (PET-OMat) gave DFT its first guess, and found no other low minimum by pushing the atoms around this vacancy.", "The remaining notes are on the crystal's structure and ground state.", "Learned potentials relaxed some other structures of this formula and put them higher, and DFT didn't calculate them, so one may still be lower."]}, "run_times": {"this_property": ["The learned potential PET-OMat, relaxations of a supercell with a vacancy (47 atoms, 1 defect position): 21 s on 16 vCPUs (Intel Xeon).", "r²SCAN relaxation in a fixed cell, 2 runs (3×3×3 k-mesh, 4 steps): 20 s (48 atoms) and 48 s (47 atoms) on 16 vCPUs.", "r²SCAN single point, 4 runs (47 atoms): from 17 s (3×3×3 k-mesh) to 88 s (6×6×6 k-mesh) on 16 vCPUs (AMD EPYC), summing to 4.0 min.", "r²SCAN single point, 2 runs (12 atoms): 11 s (108 k-points) and 19 s (864 k-points) on 4 vCPUs.", "Together these used 91 vCPU-minutes.", "Its runs, timed or not, include those on the perfect crystal, but not any shared ones behind its element's energy."]}}